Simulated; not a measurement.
{"material": "amorphous Zn₀.₈Si₀.₂O₀.₈₇N₀.₂₂ on GaN", "family": "amorphous insulators on GaN and silicon carbide", "design": {"channel": "GaN", "host": "Zn", "guest": "Si", "share": 0.2, "nitrogen": 0.2}, "what": "one cell of amorphous Zn₀.₈Si₀.₂O₀.₈₇N₀.₂₂", "formula": "Zn52N14O57Si13", "method": "Quenched from the melt with the learned potential PET-MAD, which also gave the vibrations, and relaxed with its cell in r²SCAN (our DFT code). The gap with vibrations is from one snapshot, so its difference from the gap at rest is noisy. A gap is at Γ. It passes over one filled level for every 20 anions, and up to as many empty ones that are spread over fewer than ten atoms. The optical permittivity is from r²SCAN in VASP.", "check_against_measurements": {"summary": "Barriers for holes were compared with 18 photoemission values from three groups, mostly of simple oxides on GaN. A change of insulator within one group's values was 0.63 eV off, against 1.03 eV for predicting no change, but among the metal oxides alone it was hardly better than predicting no change. Barriers for electrons failed the same check (1.6 eV off, no better than no change), and oxynitrides, the interface's own dipole and the other properties are unchecked.", "properties": {"barrier for holes": {"bar": "missed, with an error in a change of 0.63 eV, where 0.5 was allowed and predicting no change gives 1.03", "least_change_taken_as_resolved": "0.65 eV"}}, "failed": {"barrier for electrons": "an error in a change of 1.63 eV, against a bar of 0.50 and 1.60 for predicting no change"}}, "known_limit": "Against 12 measured cases on GaN and SiC, ten of this method's conduction edges were within about 0.8 eV, as often high as low. MgO's was about 3 eV too low, and that of an oxide of Al and Ti 1.5 eV too high. So a change in the barrier for electrons between insulators was no better than predicting none.", "caveats": ["By our own rule, a cell is partly crystallised if its cations' strongest Bragg peak is over half a perfect crystal's. Glassy ones have 0.15 to 0.4 of it, and some lie between.", "The hybrid's gaps of these glasses can miss those of real films by about 2 eV either way. Silica's is 9.9 eV against a measured 8.9 (Afanas'ev and Stesmans, 2000), and MgO's barriers on GaN are 2.3 eV for holes and 0.1 for electrons, against a measured 1.2 and 2.8 (Supardan and colleagues, 2019)."], "quench_ps": 15.0, "partly_crystallised": false, "density_g_cm3": 4.267, "optical_permittivity_zz": 3.659, "gap_ev": {"r2scan": 1.835, "hse06": 2.894, "dielectric_dependent_pbe0": 3.82, "dielectric_dependent_pbe0_with_vibrations": 3.586}, "cations": {"Si": {"anions_around": 4.0, "median_bond_angstrom": 1.635}, "Zn": {"anions_around": 3.558, "median_bond_angstrom": 1.958}}, "largest_force_left_ev_angstrom": 0.047, "structure_from_learned_potential": {"lattice_angstrom": [[12.371, 0.0, 0.0], [0.0, 12.371, 0.0], [0.0, 0.0, 12.371]], "sites_fractional": [["O", 0.8679, 0.8935, 0.634], ["O", 0.9922, 0.1869, 0.566], ["O", 0.1967, 0.1591, 0.5461], ["Zn", 0.8683, 0.1327, 0.5023], ["O", 0.6883, 0.6269, 0.2307], ["Zn", 0.1583, 0.5826, 0.2255], ["Si", 0.8266, 0.8768, 0.2956], ["O", 0.6452, 0.5679, 0.7186], ["N", 0.3584, 0.6152, 0.4203], ["O", 0.7755, 0.6811, 0.8361], ["O", 0.7449, 0.3848, 0.2231], ["Si", 0.7932, 0.6758, 0.1654], ["Zn", 0.4068, 0.4806, 0.4801], ["O", 0.1059, 0.7364, 0.2613], ["Zn", 0.5681, 0.6477, 0.1347], ["Zn", 0.8137, 0.3285, 0.3658], ["O", 0.7912, 0.0877, 0.6428], ["Si", 0.2733, 0.0213, 0.2951], ["Zn", 0.8531, 0.5631, 0.5209], ["Zn", 0.3863, 0.8578, 0.9323], ["Si", 0.6111, 0.9483, 0.8583], ["O", 0.7214, 0.1888, 0.1268], ["Zn", 0.9037, 0.3701, 0.8901], ["O", 0.2456, 0.6736, 0.8684], ["O", 0.9282, 0.9261, 0.366], ["Si", 0.7604, 0.9605, 0.6615], ["N", 0.543, 0.8281, 0.8803], ["O", 0.3141, 0.5475, 0.2112], ["Zn", 0.0649, 0.7117, 0.6096], ["O", 0.0067, 0.7645, 0.7532], ["O", 0.1507, 0.5753, 0.0675], ["O", 0.1166, 0.3168, 0.4317], ["Si", 0.4069, 0.5901, 0.2918], ["N", 0.3259, 0.4252, 0.9609], ["Zn", 0.6568, 0.3906, 0.5501], ["O", 0.8721, 0.5789, 0.1281], ["O", 0.726, 0.8654, 0.3821], ["Zn", 0.0093, 0.7677, 0.1289], ["Zn", 0.936, 0.8502, 0.5015], ["Zn", 0.933, 0.3901, 0.6554], ["Zn", 0.0099, 0.9125, 0.7042], ["Zn", 0.3904, 0.0785, 0.8572], ["Zn", 0.9774, 0.1682, 0.7378], ["N", 0.2889, 0.8451, 0.0605], ["O", 0.7183, 0.9321, 0.7822], ["Si", 0.6561, 0.3002, 0.1659], ["Zn", 0.7592, 0.1074, 0.2581], ["N", 0.8904, 0.2885, 0.7615], ["O", 0.7368, 0.4694, 0.4491], ["O", 0.5853, 0.0338, 0.4222], ["O", 0.6014, 0.3549, 0.0626], ["N", 0.0951, 0.5352, 0.3621], ["O", 0.9412, 0.6908, 0.4963], ["Zn", 0.6472, 0.1676, 0.4794], ["O", 0.0748, 0.5115, 0.8329], ["Zn", 0.2928, 0.6556, 0.7166], ["O", 0.8509, 0.5366, 0.679], ["Si", 0.7666, 0.5632, 0.7769], ["O", 0.9559, 0.4349, 0.5064], ["Zn", 0.219, 0.7086, 0.0219], ["Zn", 0.1316, 0.4843, 0.6879], ["Zn", 0.9943, 0.5562, 0.016], ["O", 0.1545, 0.0215, 0.9772], ["N", 0.3091, 0.3016, 0.2154], ["Zn", 0.0896, 0.6732, 0.8434], ["N", 0.0729, 0.9153, 0.1337], ["O", 0.5014, 0.4955, 0.3051], ["Zn", 0.4546, 0.2958, 0.6006], ["O", 0.9493, 0.3794, 0.302], ["O", 0.6656, 0.9185, 0.5809], ["O", 0.6518, 0.9913, 0.9782], ["Zn", 0.6503, 0.7152, 0.9314], ["Zn", 0.4305, 0.9965, 0.4313], ["O", 0.5804, 0.2674, 0.2668], ["O", 0.2564, 0.042, 0.1634], ["Zn", 0.7658, 0.9075, 0.0533], ["Zn", 0.6615, 0.4986, 0.312], ["O", 0.9588, 0.4044, 0.0235], ["Zn", 0.9916, 0.6687, 0.3467], ["O", 0.8771, 0.9169, 0.9447], ["Zn", 0.3194, 0.1369, 0.6375], ["O", 0.5383, 0.0403, 0.8013], ["Zn", 0.2706, 0.2618, 0.3657], ["Zn", 0.8869, 0.4218, 0.1578], ["Zn", 0.365, 0.3041, 0.8715], ["Zn", 0.1821, 0.0019, 0.827], ["Zn", 0.0689, 0.8948, 0.2893], ["N", 0.1832, 0.6089, 0.6155], ["O", 0.7328, 0.7495, 0.0694], ["O", 0.3392, 0.1162, 0.3541], ["O", 0.7692, 0.4681, 0.8669], ["Zn", 0.3531, 0.906, 0.6768], ["O", 0.3862, 0.1779, 0.9708], ["O", 0.0006, 0.7102, 0.9791], ["O", 0.334, 0.9985, 0.5578], ["O", 0.0541, 0.0448, 0.7633], ["O", 0.5046, 0.462, 0.6061], ["O", 0.35, 0.9149, 0.3087], ["Si", 0.6273, 0.9121, 0.4558], ["Zn", 0.6755, 0.1441, 0.9849], ["O", 0.3976, 0.7631, 0.642], ["Zn", 0.3631, 0.8145, 0.1942], ["Zn", 0.8949, 0.778, 0.8738], ["Zn", 0.5513, 0.1949, 0.7575], ["Si", 0.1944, 0.9509, 0.0816], ["Zn", 0.4471, 0.3333, 0.2817], ["O", 0.4404, 0.596, 0.7685], ["Zn", 0.4431, 0.5199, 0.9416], ["N", 0.8726, 0.7582, 0.2421], ["Zn", 0.751, 0.2332, 0.7159], ["N", 0.3948, 0.2249, 0.7348], ["O", 0.4586, 0.6991, 0.2345], ["N", 0.3198, 0.9452, 0.8179], ["O", 0.5184, 0.8427, 0.4475], ["O", 0.0858, 0.8762, 0.5638], ["O", 0.6676, 0.2297, 0.8599], ["O", 0.1593, 0.002, 0.357], ["N", 0.7781, 0.1803, 0.3915], ["O", 0.5283, 0.415, 0.8209], ["Zn", 0.9995, 0.9686, 0.0078], ["Si", 0.5286, 0.507, 0.7286], ["Si", 0.1049, 0.2519, 0.5508], ["O", 0.1131, 0.3364, 0.6501], ["Zn", 0.4969, 0.7462, 0.7608], ["Zn", 0.4254, 0.7333, 0.4913], ["O", 0.7876, 0.9635, 0.2025], ["Zn", 0.1998, 0.4973, 0.9204], ["Zn", 0.3026, 0.4174, 0.1142], ["Zn", 0.3328, 0.195, 0.1086], ["N", 0.6206, 0.254, 0.6089], ["O", 0.5518, 0.6086, 0.992], ["O", 0.3886, 0.3303, 0.4597], ["Si", 0.0313, 0.4204, 0.3966], ["Zn", 0.2041, 0.5881, 0.4626], ["Zn", 0.1745, 0.9944, 0.5148], ["Zn", 0.6501, 0.3803, 0.9195]]}, "structure_after_r2scan": {"lattice_angstrom": [[12.625, -0.067, 0.139], [-0.067, 12.414, -0.186], [0.139, -0.186, 12.103]], "sites_fractional": [["O", 0.8722, 0.8979, 0.6414], ["O", 0.0127, 0.1659, 0.5549], ["O", 0.2187, 0.1982, 0.5215], ["Zn", 0.8827, 0.1307, 0.4925], ["O", 0.6886, 0.6352, 0.2369], ["Zn", 0.1564, 0.5829, 0.2249], ["Si", 0.8297, 0.883, 0.2946], ["O", 0.6449, 0.5628, 0.7237], ["N", 0.3573, 0.6089, 0.4209], ["O", 0.7719, 0.6803, 0.8414], ["O", 0.7391, 0.39, 0.2233], ["Si", 0.7911, 0.6815, 0.1648], ["Zn", 0.4076, 0.481, 0.4847], ["O", 0.1039, 0.7403, 0.268], ["Zn", 0.571, 0.645, 0.1421], ["Zn", 0.8095, 0.3362, 0.3675], ["O", 0.7832, 0.0839, 0.6277], ["Si", 0.2788, 0.0158, 0.2974], ["Zn", 0.8466, 0.5645, 0.5241], ["Zn", 0.3859, 0.8598, 0.9312], ["Si", 0.6098, 0.9508, 0.8606], ["O", 0.7266, 0.1922, 0.1263], ["Zn", 0.8969, 0.3642, 0.8865], ["O", 0.2429, 0.6715, 0.868], ["O", 0.9251, 0.9324, 0.3734], ["Si", 0.7616, 0.959, 0.6603], ["N", 0.5428, 0.8303, 0.8807], ["O", 0.31, 0.5467, 0.207], ["Zn", 0.0619, 0.7053, 0.6093], ["O", 0.0077, 0.7661, 0.7556], ["O", 0.1412, 0.5816, 0.0674], ["O", 0.0976, 0.3212, 0.4208], ["Si", 0.4036, 0.5869, 0.287], ["N", 0.3219, 0.4275, 0.9638], ["Zn", 0.6558, 0.3938, 0.5547], ["O", 0.8622, 0.582, 0.1199], ["O", 0.7229, 0.8706, 0.3731], ["Zn", 0.0099, 0.7662, 0.1329], ["Zn", 0.9326, 0.8463, 0.5037], ["Zn", 0.9276, 0.3894, 0.6534], ["Zn", 0.0117, 0.9132, 0.7099], ["Zn", 0.3907, 0.0807, 0.8519], ["Zn", 0.9887, 0.1694, 0.7297], ["N", 0.2869, 0.8443, 0.0592], ["O", 0.7181, 0.9389, 0.7847], ["Si", 0.656, 0.2986, 0.1695], ["Zn", 0.7724, 0.1144, 0.2544], ["N", 0.8912, 0.2804, 0.7545], ["O", 0.7305, 0.4747, 0.4507], ["O", 0.5877, 0.0318, 0.4379], ["O", 0.597, 0.3446, 0.0657], ["N", 0.0907, 0.5374, 0.3618], ["O", 0.9355, 0.6894, 0.5002], ["Zn", 0.6597, 0.1655, 0.4833], ["O", 0.0742, 0.5142, 0.8393], ["Zn", 0.2935, 0.6542, 0.7145], ["O", 0.8475, 0.5331, 0.6833], ["Si", 0.7625, 0.5606, 0.7831], ["O", 0.9451, 0.4383, 0.5039], ["Zn", 0.2157, 0.7095, 0.0244], ["Zn", 0.1262, 0.4834, 0.6895], ["Zn", 0.9892, 0.5556, 0.0082], ["O", 0.1532, 0.0159, 0.9779], ["N", 0.3142, 0.2975, 0.2257], ["Zn", 0.0908, 0.6773, 0.8441], ["N", 0.0751, 0.9137, 0.138], ["O", 0.5016, 0.4991, 0.2896], ["Zn", 0.4625, 0.2938, 0.6003], ["O", 0.9398, 0.3902, 0.2948], ["O", 0.6731, 0.9008, 0.5817], ["O", 0.6503, 0.9941, 0.9835], ["Zn", 0.6439, 0.7199, 0.935], ["Zn", 0.4358, 0.994, 0.4302], ["O", 0.584, 0.2652, 0.2745], ["O", 0.2596, 0.0384, 0.1654], ["Zn", 0.7665, 0.9125, 0.0496], ["Zn", 0.6579, 0.5046, 0.3132], ["O", 0.9531, 0.4041, 0.0194], ["Zn", 0.9919, 0.6682, 0.3492], ["O", 0.8812, 0.9206, 0.9414], ["Zn", 0.3132, 0.1451, 0.6285], ["O", 0.5394, 0.0406, 0.8036], ["Zn", 0.2849, 0.2502, 0.3774], ["Zn", 0.8771, 0.428, 0.1535], ["Zn", 0.3683, 0.3065, 0.872], ["Zn", 0.1879, 0.0037, 0.8247], ["Zn", 0.0684, 0.8999, 0.2964], ["N", 0.1807, 0.6065, 0.6177], ["O", 0.7314, 0.7555, 0.0715], ["O", 0.3556, 0.1064, 0.3504], ["O", 0.7645, 0.4653, 0.8714], ["Zn", 0.3578, 0.9055, 0.6731], ["O", 0.3869, 0.1805, 0.9708], ["O", 0.9958, 0.7109, 0.9792], ["O", 0.326, 0.9993, 0.5569], ["O", 0.0699, 0.0489, 0.7506], ["O", 0.5038, 0.4618, 0.6091], ["O", 0.3444, 0.905, 0.313], ["Si", 0.6286, 0.9093, 0.458], ["Zn", 0.6741, 0.1472, 0.9836], ["O", 0.3976, 0.7602, 0.6398], ["Zn", 0.3583, 0.8071, 0.1908], ["Zn", 0.8927, 0.7746, 0.8761], ["Zn", 0.552, 0.1927, 0.756], ["Si", 0.1945, 0.9489, 0.0825], ["Zn", 0.4527, 0.3315, 0.2844], ["O", 0.4408, 0.5988, 0.7723], ["Zn", 0.437, 0.5243, 0.9496], ["N", 0.8742, 0.7628, 0.2409], ["Zn", 0.7526, 0.229, 0.712], ["N", 0.397, 0.2206, 0.7329], ["O", 0.4528, 0.6984, 0.2341], ["N", 0.3225, 0.9448, 0.818], ["O", 0.5193, 0.8425, 0.4469], ["O", 0.082, 0.8634, 0.5605], ["O", 0.6674, 0.2299, 0.8575], ["O", 0.1651, 0.0052, 0.363], ["N", 0.7877, 0.1858, 0.3928], ["O", 0.5233, 0.4172, 0.8269], ["Zn", 0.0003, 0.962, 0.0141], ["Si", 0.527, 0.508, 0.7343], ["Si", 0.1054, 0.2568, 0.5368], ["O", 0.0988, 0.3374, 0.6453], ["Zn", 0.4952, 0.7482, 0.7582], ["Zn", 0.4272, 0.7308, 0.484], ["O", 0.8011, 0.9699, 0.2], ["Zn", 0.1988, 0.4995, 0.925], ["Zn", 0.3044, 0.4062, 0.1194], ["Zn", 0.3365, 0.1916, 0.1133], ["N", 0.6239, 0.2574, 0.6121], ["O", 0.55, 0.6092, 0.9954], ["O", 0.405, 0.3314, 0.4578], ["Si", 0.0219, 0.4245, 0.3913], ["Zn", 0.2031, 0.5845, 0.4607], ["Zn", 0.1824, 0.9637, 0.5138], ["Zn", 0.6439, 0.3799, 0.921]]}, "run_times": ["r²SCAN and HSE06 on the channel's crystal in our DFT code (4 atoms): 11 s on 16 vCPUs (Intel Xeon).", "melt, quench and vibrations of the glass with PET-MAD, 6 runs (136 atoms): 2,108 to 3,114 s each on 4 vCPUs (AMD EPYC, Intel Xeon).", "r²SCAN relaxation of the glass in our DFT code, 6 runs (136 atoms): 397 to 1,046 s each on 16 vCPUs (AMD EPYC, Intel Xeon).", "levels of the glass in our DFT code, once with HSE06 and twice with dielectric-dependent PBE0, 6 runs (136 atoms): 532 to 1,501 s each on 16 vCPUs (AMD EPYC, Intel Xeon).", "melt and quench of the insulator on the channel with PET-MAD, 10 runs (323 atoms): 772 to 1,917 s each on 16 vCPUs (AMD EPYC, Intel Xeon).", "r²SCAN relaxation of the stack in our DFT code, 10 runs (413 atoms): 379 to 1,086 s each on 16 vCPUs (AMD EPYC, Intel Xeon)."]}